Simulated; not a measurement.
{"formula": "Pa2NpO6", "space_group": "P-3m1", "property": "plasma frequency and Fermi velocity", "method": {"name": "r²SCAN+U (U = 1 eV on Np)", "program": "The DFT code and BoltzTraP2 26.3.1", "known_error": "In our tests on 28 metals, its plasma frequencies missed the measured ones by 13% in the median and were mostly too high, most of all in the magnets Fe and FeSn, at 1.7 and 2.6 times the measured."}, "notes": ["BoltzTraP2 interpolated the bands from 1214 irreducible k-points. The sums over the Fermi surface are at 300 K, without spin–orbit coupling, averaged over magnetic domains. The plasma frequency is Drude's, unscreened. All electrons are taken to have one mean free path λ, which isn't calculated. Correlations that make electrons heavier are left out.", "In reality an actinide's 5f bands are much changed by spin–orbit coupling and by correlation, which are left out, so these figures are only a rough guide wherever those bands reach the Fermi level.", "These figures depend on the U, and this method can leave a real Mott insulator metallic.", "These are the figures of the magnetic order that is given, and can change much with that order.", "The remaining notes are on the crystal's structure and ground state.", "Few compounds of Pa have been made, so a missing competing phase is likelier than usual.", "A partly filled 5f shell has several states in r²SCAN, and a calculation can end in one that is up to 0.1 eV per atom above the lowest, with another gap and another ranking of the magnetic orders.", "The ground state's moments on protactinium and neptunium are the spins alone, without the orbital moments that spin–orbit coupling brings. The real moments on protactinium and neptunium, and their order, may be quite different, or they may vanish.", "r²SCAN+U can choose the wrong magnetic order, or give one to a crystal that really has none."], "caution": "The crystal's structure or ground state is in some doubt; see the notes after the results.", "structure": {"cell": {"a": 3.9, "c": 9.43}, "sites": [["Pa", "2d", "1/3", "2/3", 0.3328], ["Np", "1a", 0, 0, 0], ["O", "2c", 0, 0, 0.2667], ["O", "2d", "1/3", "2/3", 0.1004], ["O", "2d", "1/3", "2/3", 0.5811]], "relaxed_in": "r²SCAN+U (U = 1 eV on Np)", "starting_structure": "a calculated one from the Alexandria database"}, "values": {"plasma_frequency_eV": 1.24, "rms_fermi_velocity_1e5_m_per_s": 1.62, "resistivity_times_mean_free_path_1e-16_ohm_m2": 55.0, "lowest_plasma_frequency_eV": 0.3, "highest_plasma_frequency_eV": 1.5, "resistivity_times_mean_free_path_along_best_axis_1e-16_ohm_m2": 37.7, "resistivity_times_mean_free_path_along_worst_axis_1e-16_ohm_m2": 640, "spin_polarisation_of_current_percent": 100}, "ground_state": {"method": "r²SCAN+U", "program": "dft", "energy_above_hull_meV_per_atom": 0, "magnetic_order": "ferromagnetic"}, "notes_on_the_results": {"notes": ["The plasma frequency is 1.50 eV in the ab plane and 0.30 along c, with a root mean square of 1.24.", "The resistivity times λ is 37.7 × 10⁻¹⁶ Ω m² in the ab plane and 640 along c, with a harmonic mean of 55.0.", "The mean plasma frequency is 1.24 eV for the majority spin and 0.00 eV for the minority spin, which add in squares. In these sums the two spins have 0.31 and 0.00 states per eV and atom. With one relaxation time, the current's spin polarisation is 100%, in favour of the majority spin.", "The remaining notes are on the crystal's structure and ground state.", "A distortion to a lower symmetry strains the crystal by up to 0.5%, which is averaged out in the structure that is given.", "r²SCAN puts the filled 5f levels of protactinium too high and the empty ones too low, which can close a gap, and then makes its magnetic order unreliable. Such salts are usually insulators, so the real crystal may well have a gap.", "Spin–orbit coupling takes the ground state's density of states at the Fermi level from 0.31 to 0.45 per eV per atom."]}, "run_times": {"this_property": ["r²SCAN+U single point with band energies, 6 runs (9 atoms, 720 k-points, spin-polarised): from 63 s (bands at 164 k-points) to 2.3 min (bands at 468 k-points) on 16 vCPUs (Intel Xeon), summing to 11 min.", "BoltzTraP2, band interpolation and Boltzmann transport, 3 runs (9 atoms): from 3 s (7 bands, 164 irreducible k-points) to 7 s (8 bands, 1,214 irreducible k-points) on 4 vCPUs (AMD EPYC), summing to 13 s.", "Together these used 3.0 vCPU-hours."]}}